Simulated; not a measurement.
{"formula": "TlMnSn2Cl8", "space_group": "P-1", "property": "refractive index and optical absorption", "method": {"name": "r²SCAN+U+rVV10 by independent particles, moved to HSE06's gap, without excitons, local fields, phonons or spin–orbit coupling", "program": "dft", "known_error": "We have no test on magnets, and in our tests on 54 other crystals with direct gaps over 1.2 eV, it missed the refractive index measured below the gap by 3% on average."}, "notes": ["In a magnet one shift for all transitions is crude, and those within an ion's own shell, which colour many such crystals, are missing. If p, d or f levels of Tl form a band edge, spin–orbit coupling mixes them, which can brighten a weak or forbidden transition, though not one that parity forbids, and can shrink the spread between polarisations.", "The onsets share the error of HSE06's gap. In our tests on 44 magnetic insulators of 3d metals, HSE06 missed the measured gap, mostly an edge of absorption, by 0.7 eV on average, and was usually too wide.", "Coordinates of k are in the reciprocal axes of the conventional cell.", "The remaining notes are on the crystal's structure and ground state.", "In our tests on five chlorides and bromides, the gap in r²SCAN with a U was up to 1.5 eV too narrow.", "r²SCAN+U+rVV10 can choose the wrong magnetic order, or give one to a crystal that really has none."], "caution": "The crystal's structure or ground state is in some doubt; see the notes after the results.", "structure": {"cell": {"a": 6.442, "b": 6.36, "c": 8.292, "alpha": 85.69, "beta": 71.48, "gamma": 85.21}, "sites": [["Tl", "1a", 0, 0, 0], ["Mn", "1b", 0, 0, 0.5], ["Sn", "2i", 0.391, 0.4482, 0.265], ["Cl", "2i", 0.0852, 0.276, 0.6239], ["Cl", "2i", 0.2087, 0.7752, 0.6265], ["Cl", "2i", 0.2434, 0.5293, 0.0032], ["Cl", "2i", 0.3554, 0.0588, 0.2226]], "relaxed_in": "r²SCAN+U+rVV10 (U = 1.7 eV on Mn)", "starting_structure": "a calculated one from the Alexandria database"}, "values": {"refractive_index_at_long_wavelengths": 2.16, "electronic_permittivity": 4.66, "refractive_index_at_589_nm": 2.11, "refractive_index_at_589_nm_by_polarisation": {"at 22° from a": 1.93, "at 38° from c": 2.12, "at 26° from b": 2.4}, "birefringence_at_long_wavelengths": 0.269, "birefringence_at_589_nm": 0.474, "abbe_number": null, "onset_of_direct_absorption_at_1_per_μm_eV": 1.56, "onset_above_band_gap_eV": 0.17, "onset_of_direct_absorption_at_10_per_μm_eV": 2.46, "direct_absorption_at_589_nm_per_μm": 8.1, "efficiency_of_an_ideal_solar_cell_0.5_μm_thick_by_direct_absorption_percent": 26.8}, "ground_state": {"method": "r²SCAN+U+rVV10", "program": "dft", "energy_above_hull_meV_per_atom": 122, "magnetic_order": "ferromagnetic", "kind_of_order_is_decided_in_this_method": false}, "notes_on_the_results": {"notes": ["Every transition is moved up by 0.75 eV, which makes the least direct gap 1.53 eV, as in HSE06. The band gap in HSE06 is 1.40 eV, and without a phonon or the flip of a spin nothing is absorbed between the two.", "The transition across r²SCAN+U+rVV10's least direct gap, at a point near k = (0.23, 0.49, −0.32), is weak: its Kane energy 2|p|²/m is 0.07 eV, as a mean over polarisations. The first transition at that point whose mean Kane energy is 1 eV or more lies 2.65 eV higher.", "Some polarisation reaches 1 per μm at 1.53 eV, and at 2.39 eV all of them do, a spread of 0.86 eV. The first polarisation lies at 42° from a and the last at 51° from c, 68° apart.", "Up to 9 eV, the mean ε₂, smoothed by 0.1 eV, has 5 peaks, of which the lowest in energy and the most prominent are 1.6 at 2.0 eV, 1.6 at 2.5 eV, 5.7 at 6.3 eV and 5.8 at 7.6 eV.", "Light of 589 nm lies above the direct gap, so the index there is the real part of a complex one, which we haven't tested and which can change fast with the wavelength. The mean index doesn't rise from 656 nm to 486, where it is 2.36 and 2.04, so it has no Abbe number.", "Sunlight (AM1.5G) offers 33.0 mA/cm² above the band gap of 1.40 eV, of which a film 500 nm thick on a mirror, with no reflection at its front, absorbs 26.6 by direct transitions. With only the radiative loss of a perfect absorber with that gap, a film's efficiency would be 26.8%.", "The remaining notes are on the crystal's structure and ground state.", "The crystal's relaxation moved far from the starting structure.", "The magnetic order is undecided, since the lowest states are too close to rank with confidence.", "The gap depends on the order: in r²SCAN+U+rVV10 and on the same k-points, another state, with opposed spins and no net moment, has a gap that is 0.06 eV wider."]}, "run_times": {"this_property": ["HSE06 single point with band energies (12 atoms, 24 k-points, bands at 6 k-points, spin-polarised): 64 s on 16 vCPUs (Intel Xeon).", "r²SCAN+U+rVV10 single point with independent-particle optics (12 atoms, 120 k-points, 60-point k-mesh for the optics, 121 bands, k·p interpolation between the k-points, spin-polarised): 65 s on 16 vCPUs (Intel Xeon).", "r²SCAN+U+rVV10 single point with independent-particle optics (12 atoms, 120 k-points, 1 k-point for the optics, 24 empty bands, spin-polarised): 73 s on 16 vCPUs (Intel Xeon).", "Together these used 54 vCPU-minutes."]}}